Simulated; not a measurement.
{"formula": "La2Pd2O5", "space_group": "P4_2/m", "property": "Seebeck coefficient against doping and temperature", "of": {"carriers": "holes"}, "method": {"name": "Boltzmann equation at a constant relaxation time, on HSE06's bands with spin–orbit coupling", "program": "The DFT code and BoltzTraP2 26.3.1", "known_error": "In our only tests with gaps over 1 eV in r²SCAN, on three oxides and TiCoSb, whose gaps reach 2.2 eV, it fell short of all 14 measured coefficients, typically by a third. Our tests had bands that were fitted to HSE06's levels at fewer k-points."}, "notes": ["Each mass is that of one parabolic band with as many holes and the same conductivity or Seebeck coefficient.", "The values without an axis are for grains of all orientations side by side.", "While one sign of carrier conducts, the coefficient depends on how the relaxation time changes with energy, and not on its length. The second set of values has scattering in proportion to the density of states, which in doped crystals missed measurements by more, nearly always falling short, and sometimes had the wrong sign.", "Doping only moves the Fermi level in the static crystal's bands, which is crude at 10²¹ per cm³. Phonon drag and polarons are left out, and whether the crystal can be so doped or so heated isn't calculated.", "The remaining notes are on the crystal's structure and ground state.", "In our tests on compounds of Rh, Ir, Pd, Pt or Au with oxygen or a halogen, the gap in r²SCAN was typically 30 to 50% narrower than HSE06's, which may itself be too wide."], "caution": "Some of these results are doubtful; see the notes after them.", "structure": {"cell": {"a": 6.711, "c": 5.625}, "sites": [["La", "4j", 0.1078, 0.2632, 0], ["Pd", "4j", 0.4052, 0.6898, 0], ["O", "2e", 0, 0, 0.25], ["O", "8k", 0.2018, 0.5944, 0.2423]], "relaxed_in": "r²SCAN", "starting_structure": "a measured one from the Crystallography Open Database"}, "values": {"net_doping_per_cm3": [1e+18, 1e+19, 1e+20, 1e+21], "seebeck_coefficient_microvolt_per_K": {"300 K": [720, 522, 324, 125], "600 K": [781, 583, 384, 188], "900 K": [820, 622, 424, 227]}, "seebeck_coefficient_with_scattering_by_density_of_states_microvolt_per_K": {"300 K": [673, 475, 279, 95], "600 K": [756, 558, 360, 168], "900 K": [812, 614, 416, 223]}, "seebeck_coefficient_by_axis_microvolt_per_K": {"a": {"300 K": [718, 519, 321, 128], "600 K": [808, 610, 412, 222], "900 K": [855, 656, 458, 263]}, "c": {"300 K": [722, 523, 325, 124], "600 K": [766, 567, 369, 167], "900 K": [795, 597, 398, 198]}}, "conductivity_over_relaxation_time_1e18_per_ohm_m_s": {"300 K": [0.0044, 0.044, 0.43, 3.6], "600 K": [0.0026, 0.026, 0.26, 2.3], "900 K": [0.0019, 0.019, 0.19, 1.7]}, "conductivity_over_relaxation_time_by_axis_1e18_per_ohm_m_s": {"a": {"300 K": [0.0022, 0.022, 0.21, 1.7], "600 K": [0.0014, 0.014, 0.14, 1.3], "900 K": [0.0012, 0.012, 0.12, 1.1]}, "c": {"300 K": [0.0089, 0.089, 0.88, 7.4], "600 K": [0.005, 0.05, 0.49, 4.3], "900 K": [0.0033, 0.033, 0.32, 2.9]}}, "fermi_level_below_the_valence_band_top_eV": {"300 K": [-0.16, -0.1, -0.04, 0.03], "600 K": [-0.38, -0.26, -0.14, -0.01], "900 K": [-0.62, -0.44, -0.26, -0.07]}, "conductivity_mass_in_electron_masses": {"300 K": [6.4, 6.4, 6.5, 7.8], "600 K": [11, 11, 11, 12], "900 K": [15, 15, 15, 16]}, "seebeck_mass_in_electron_masses": {"300 K": [5.8, 5.8, 5.7, 4.8], "600 K": [4.6, 4.6, 4.6, 4.3], "900 K": [4.2, 4.2, 4.2, 4.0]}, "highest_power_factor_over_relaxation_time_1e10_W_per_m_K2_s": {"300 K": 6.8, "600 K": 8.0, "900 K": 8.8}, "doping_at_that_power_factor_per_cm3": {"300 K": 5e+20, "600 K": 9e+20, "900 K": 1e+21}, "seebeck_coefficient_at_that_power_factor_microvolt_per_K": {"300 K": 191, "600 K": 194, "900 K": 227}, "gap_of_these_bands_eV": 2.84}, "ground_state": {"method": "r²SCAN", "program": "dft", "energy_above_hull_meV_per_atom": 0, "magnetic_order": "none"}, "notes_on_the_results": {"notes": ["The holes are so heavy that they may hop rather than move in bands, which the calculation assumes.", "HSE06's levels were calculated at every k-point. A rough fit to them, from r²SCAN's bands, served only to choose the first of those k-points.", "The bands have a gap of 2.84 eV, against a gap of 1.45 eV in r²SCAN with spin–orbit coupling. HSE06 places f bands only roughly, so these results would be unreliable if the narrow f bands of La lay near a band edge, which this calculation doesn't tell.", "Within 0.3 eV of their top, the valence bands have maxima at M (one valley), at Z (one valley, 0.13 eV lower) and at M (one valley, 0.15 eV lower). Valleys with a barrier of under 15 meV between them count as one. Where two bands cross, the interpolation can make the crossing look like a valley.", "The sums count the calculated bands' states within 1.2 eV of the band edges, with BoltzTraP2's limit on the Fermi function's argument (fd._FD_XMAX) set to 60. For the second set, our script finds the mean squared velocity at each energy in bins of 0.005 meV, on up to eight randomly shifted k-meshes.", "BoltzTraP2 interpolated the bands from 78 k-points that symmetry leaves distinct, and misses further points near the edges by about 1 meV. As a check, the sums were repeated with those further points in the interpolation, with other random shifts. That changes the given tables of Seebeck coefficients and conductivities by 1% or less, with a coefficient's size taken as at least 86 μV/K and at most 500.", "The highest power factor is sought among the dopings of 10¹⁷ to 10²¹ per cm³ that give the coefficient the carriers' own sign, and leave the Fermi level within 0.5 eV of the gap. At 900 K it is still rising at one of those limits."]}, "run_times": {"this_property": ["r²SCAN+SOC single point with band energies, 4 runs (18 atoms, 36 k-points): from 27 s (bands at 28 k-points) to 47 s (bands at 81 k-points) on 16 vCPUs (AMD EPYC), summing to 2.3 min.", "Gaussian-process model of a hybrid's correction to the bands, 4 runs: 1 to 2 s each on 4 vCPUs (AMD EPYC), summing to 7 s.", "HSE06+SOC single point with band energies, 11 runs (18 atoms, 3×3×3 k-mesh, light settings): from 84 s (bands at 6 k-points) to 14 min (bands at 39 k-points) on 32 vCPUs, summing to 40 min.", "BoltzTraP2, band interpolation and Boltzmann transport, 2 runs (18 atoms, 15 bands): 21 s (114 irreducible k-points) and 24 s (78 irreducible k-points) on 4 vCPUs (Intel Xeon).", "BoltzTraP2, band interpolation and search for valleys (18 atoms, 15 bands, 78 irreducible k-points): 2 s on 4 vCPUs (Intel Xeon).", "Together these used 22 vCPU-hours."]}}